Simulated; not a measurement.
{"formula": "Li4NiTiO6", "space_group": "C2", "property": "refractive index and optical absorption", "method": {"name": "r²SCAN+U by independent particles, moved to HSE06's gap, without excitons, local fields, phonons or spin–orbit coupling", "program": "dft"}, "notes": ["The onsets share the error of HSE06's gap. In our tests on eight compounds of Cr, Fe, Co or Ni without moments, HSE06's gap was always wider than the measured one, by 0.5 to 2.3 eV, about as much as it lay above plain r²SCAN's.", "Coordinates of k are in the reciprocal axes of the conventional cell.", "The remaining notes are on the crystal's structure and ground state.", "In a compound of low-spin Fe, Co or Ni without moments, the gap in r²SCAN+U can be too wide as well as too narrow."], "caution": "Some of these results are doubtful; see the notes after them.", "structure": {"cell": {"a": 4.947, "b": 8.582, "c": 5.017, "beta": 109.01}, "sites": [["Li", "2a", 0, 0, 0], ["Li", "2a", 0, 0.3233, 0], ["Li", "2a", 0, 0.6369, 0], ["Li", "2b", 0, 0.1572, 0.5], ["Ni", "2b", 0, 0.4901, 0.5], ["Ti", "2b", 0, 0.8232, 0.5], ["O", "4c", 0.2183, 0.6518, 0.7296], ["O", "4c", 0.2393, 0.4809, 0.2759], ["O", "4c", 0.2445, 0.3392, 0.7262]], "relaxed_in": "r²SCAN+U (U = 2.4 eV on Ni and 1.4 eV on Ti)", "starting_structure": "a calculated one from the Open Quantum Materials Database"}, "values": {"refractive_index_at_long_wavelengths": 2.3, "electronic_permittivity": 5.31, "refractive_index_at_589_nm": 2.47, "refractive_index_at_589_nm_by_polarisation": {"perpendicular to the ab plane": 2.32, "along b": 2.54, "along a": 2.55}, "birefringence_at_long_wavelengths": 0.175, "birefringence_at_589_nm": 0.229, "abbe_number": 9.3, "onset_of_direct_absorption_at_1_per_μm_eV": 3.42, "onset_above_band_gap_eV": 0.31, "onset_of_direct_absorption_at_10_per_μm_eV": 3.49, "direct_absorption_at_589_nm_per_μm": 0, "efficiency_of_an_ideal_solar_cell_0.5_μm_thick_by_direct_absorption_percent": 1.4}, "ground_state": {"method": "r²SCAN+U", "program": "dft", "energy_above_hull_meV_per_atom": 16, "magnetic_order": "none"}, "notes_on_the_results": {"notes": ["The shift to HSE06's gap, of 1.19 eV, is probably set by d or f levels. It would then be false for the other transitions, and this spectrum far from the real one.", "Every transition is moved up by 1.19 eV, which makes the least direct gap 3.42 eV, as in HSE06. The band gap in HSE06 is 3.11 eV, and without phonons nothing is absorbed between the two.", "The transition across r²SCAN+U's least direct gap, at the zone-boundary point k = (0.5, 0.5, 0), is weak: its Kane energy 2|p|²/m is 0.07 eV, as a mean over polarisations. No transition at that point up to 3.0 eV higher has a mean Kane energy of 1 eV. But absorption is strong just above that gap, so the transition across the least direct gap doesn't describe the edge.", "The polarisations' onsets lie close together: their spread, from where one reaches 1 per μm to where all do, is 0.02 eV.", "Up to 10 eV, the mean ε₂, smoothed by 0.1 eV, has peaks of 10 at 3.8 eV, 4.5 at 5.9 eV, 6.0 at 6.6 eV and 5.5 at 8.5 eV.", "Sunlight (AM1.5G) offers 1.3 mA/cm² above the band gap of 3.11 eV, of which a film 500 nm thick on a mirror, with no reflection at its front, absorbs 0.6 by direct transitions. With only the radiative loss of a perfect absorber with that gap, a film's efficiency would be 1.4%. With so indirect a gap a real film also absorbs with a phonon's help, as silicon does, and could be far more efficient.", "If this gap lies between the filled and the empty d levels of Ni, HSE06 may overstate it, since in pyrite it sets such levels over 1 eV farther apart than GW does (Zhang and Jiang, 2021, Front. Chem. 9, 747972). The onsets would then be too high, and the index too low."], "on_the_method": {"known_error": "In our test on pyrite, in which so large a shift was set by d levels, this method put the edge of absorption over 1 eV too high."}}, "run_times": {"this_property": ["HSE06 single point with band energies (12 atoms, 100 k-points, bands at 8 k-points): 18 s on 16 vCPUs (AMD EPYC).", "r²SCAN+U single point with independent-particle optics (12 atoms, 448 k-points, 77 bands, k·p interpolation between the k-points): 89 s on 4 vCPUs (Intel Xeon).", "r²SCAN+U single point with independent-particle optics (12 atoms, 448 k-points, 1 k-point for the optics, 26 empty bands): 72 s on 4 vCPUs (Intel Xeon).", "Together these used 16 vCPU-minutes."]}}